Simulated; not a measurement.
{"formula": "Bi4Ta3O14", "space_group": "C2/c", "property": "orbital make-up of the electronic states", "method": {"name": "r²SCAN, with Löwdin's projections of the states", "program": "our DFT code", "known_error": "In our tests on 61 crystals, our DFT code and VASP agreed within 0.05 eV on a centre and 1 point on a share nine times in ten, but another choice of orbitals often changes a share by 10 to 60% of itself, and typically moves a centre by 0.1 eV, or by 0.3 for an early metal's d and 0.7 for a metal's p."}, "notes": ["Our DFT code projects the states on free atoms' orbitals, made orthogonal by Löwdin's method, and our own script averages over energy, so counts and shares are approximate.", "A shell's centre is the mean energy of the middle 80% of its filled states, over all its element's atoms, and its marks are the means around their 10% and 90% points. Its count includes its share of the bonds, so a formally empty shell has one too.", "What a shell has below the lowest energy that is counted, as in the 2s bands of N, O and F, is left out, so its count can be short.", "Energies are from the Fermi level, and states are counted down to −12 eV, or −17 for Bi 6s. A shell may have gaps between its marks, so its centre is a mean and needn't be a level. Weight in a distant band can pull a mark far out, and the centre too.", "Densities of states are of both spins, and are converged to about 5%, except beside narrow peaks and in dips. Those at the Fermi level are averaged over about 0.1 eV, so beside a steep edge they take in its tail.", "The rest of the states lies in shells that aren't named, such as most elements' outer s, or in no orbital, as between the atoms. Most metals' empty p shells aren't projected on, so their neighbours' counts and shares take in part of that weight.", "These states are calculated without spin–orbit coupling, which would split Bi 6p and Ta 5d.", "The remaining notes are on the crystal's structure and ground state.", "Without a U, r²SCAN can turn an insulating oxide or halide with moments into a metal.", "r²SCAN can give a metal moments that are too large, or that the real one lacks, and can choose the wrong order."], "caution": "The crystal's structure or ground state is in some doubt; see the notes after the results.", "values": {"filled_shells": {"Bi 6s": {"electrons_per_atom": 1.7, "centre_eV": -8.16, "lower_mark_eV": -10.0, "upper_mark_eV": -0.7}, "Bi 6p": {"electrons_per_atom": 1.2, "centre_eV": -4.01, "lower_mark_eV": -5.5, "upper_mark_eV": -1.7}, "Ta 5d": {"electrons_per_atom": 2.3, "centre_eV": -4.15, "lower_mark_eV": -5.7, "upper_mark_eV": -1.9}, "O 2p": {"electrons_per_atom": 4.9, "centre_eV": -2.82, "lower_mark_eV": -5.3, "upper_mark_eV": -1.0}}, "states_at_the_fermi_level_per_eV_per_atom": 0.25, "mean_states_per_eV_per_atom_in_ranges_from_the_fermi_level": {"−1.5 to 0 eV": 0.56, "−0.3 to 0 eV": 0.33, "0 to 0.3 eV": 0.16, "0 to 1.5 eV": 0.032}, "shares_at_the_fermi_level_percent": {"O 2p": 71, "Bi 6s": 20, "Ta 5d": 4, "Bi 6p": 3, "the rest": 3}, "states_at_the_fermi_level_per_eV_per_atom_of_its_element": {"Bi 6s": 0.26, "Bi 6p": 0.042, "Ta 5d": 0.063, "O 2p": 0.27}}, "structure": {"cell": {"a": 13.142, "b": 7.599, "c": 12.045, "beta": 101.78}, "sites": [["Bi", "8f", 0.1129, 0.1394, 0.4708], ["Bi", "8f", 0.1194, 0.395, 0.0091], ["Ta", "4e", 0, 0.8493, 0.25], ["Ta", "8f", 0.2469, 0.1142, 0.2414], ["O", "8f", 0.0036, 0.1298, 0.9152], ["O", "8f", 0.0224, 0.3913, 0.4223], ["O", "8f", 0.1103, 0.045, 0.2732], ["O", "8f", 0.1112, 0.3205, 0.78], ["O", "8f", 0.2047, 0.3476, 0.5867], ["O", "8f", 0.2057, 0.3612, 0.216], ["O", "8f", 0.2091, 0.0602, 0.0837]], "relaxed_in": "r²SCAN", "starting_structure": "a calculated one from the Materials Project"}, "ground_state": {"method": "r²SCAN", "program": "our DFT code", "energy_above_hull_meV_per_atom": 69, "magnetic_order": "ferromagnetic", "kind_of_order_is_decided_in_this_method": false}, "notes_on_the_results": {"notes": ["Within 1.5 eV of the Fermi level the density of states, per eV and atom and averaged over about 0.1 eV, is highest (1.20) at the lower end of that range. Within 1.5 eV of the Fermi level it is lowest (0.000) at the upper end of that range.", "The remaining notes are on the crystal's structure and ground state.", "The magnetic order is undecided, since the lowest states are too close to rank with confidence.", "The ground state's Fermi level lies about 0.3 eV below a gap of about 3.3 eV, with 2 holes between them for every 42 atoms. A functional without exact exchange, or a high symmetry, can spread out a carrier that the real crystal traps."]}, "run_times": {"this_property": ["Our DFT code, r²SCAN single point with density of states (42 atoms, 108 k-points, 600-point k-mesh for the density of states, spin-polarised): 8.1 min on 16 vCPUs (AMD EPYC)."]}}